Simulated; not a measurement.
{"formula": "Ba6Po5Se", "space_group": "C2/m", "property": "Bader charges", "method": {"name": "r²SCAN+rVV10, with Bader's analysis of the density", "program": "our DFT code", "known_error": "In our tests on over 100 crystals, our DFT code's and VASP's mean charges of an element differed by 0.01 e in the median, and by about 0.3 e at most, in perchlorates, where our DFT code's match a calculation with all the electrons."}, "notes": ["A Bader charge is not an oxidation state: in a salt it's usually smaller, and in an alloy it also counts how the atoms share the space.", "Our own script averages the atoms' charges, and gives any maximum of the density on a bond between two like atoms of a non-metal or metalloid to those atoms.", "The values leave out spin–orbit coupling.", "The remaining notes are on the crystal's structure and ground state.", "Nearly all the compounds of Po from which the hull is built are copies of like elements' compounds, so a missing competing phase is likelier than usual.", "Without spin–orbit coupling, the gap in r²SCAN+rVV10 of a compound of Pb, Bi or Po can be far wider than the real one, as it is in PbTe and Bi₂Te₃.", "With spin–orbit coupling a gap in r²SCAN+rVV10 is usually too narrow, so it needn't be nearer the real one than the gap without."], "values": {"mean_charges_e": {"Ba": 1.39, "Po": -1.37, "Se": -1.47}, "mean_basin_volumes_Å3": {"Ba": 30.3, "Po": 59.6, "Se": 48.0}}, "structure": {"cell": {"a": 8.651, "b": 14.975, "c": 8.642, "beta": 109.51}, "sites": [["Ba", "4i", 0.2614, 0, 0.7437], ["Ba", "8j", 0.241, 0.3398, 0.7426], ["Po", "2a", 0, 0, 0], ["Po", "4g", 0, 0.3295, 0], ["Po", "4h", 0, 0.1662, 0.5], ["Se", "2d", 0, 0.5, 0.5]], "relaxed_in": "r²SCAN+rVV10", "starting_structure": "a guess, made by putting other elements into another crystal's structure, with its cell estimated from like compounds, by learned potentials and a fit to DFT's volumes"}, "ground_state": {"method": "r²SCAN+rVV10", "program": "our DFT code", "energy_above_hull_meV_per_atom": 16, "magnetic_order": "none"}, "run_times": {"this_property": ["Our DFT code, r²SCAN+rVV10 single point with Bader charges (12 atoms, 100 k-points): 37 s on 16 vCPUs (Intel Xeon)."]}}